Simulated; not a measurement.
{"material": "amorphous SiO₂/largely crystalline HfO₂ with an oxide layer of 50% Nd and 50% Sc, at 3.6×10¹⁴ cations/cm²", "family": "thinner and thicker dipole layers between amorphous silica and largely crystalline hafnia", "design": {"dopant": "Sc", "codopant": "Nd", "share": 50, "cations": 4}, "added_cations_1e14_per_cm2": {"Nd": 1.81, "Sc": 1.81}, "method": "Learned potentials made this structure. NEP89 quenched the two films, and PET-MAD relaxed them, and then, with every mass set to 25 u, melted the middle of the stack at 5000 K, held it at 3200 K for 4.5 ps, cooled it to 1400 K in 9 ps and then to 100 K, and relaxed it. r²SCAN in our DFT code at 500 eV (PAW, Γ point, dipole correction) then relaxed it for up to 12 steps, towards 0.12 eV/Å. Atoms tagged 0 stayed where the potentials put them, and those tagged 2 moved as one body. The undoped stacks' and crystalline oxides' values were calculated beforehand in our DFT code, with the same PAW files. A threshold shift is the vacuum step of a blank, which is the same stack with a layer of HfO₂, less this stack's. The learned potential is poor for open 4f shells, so it melted La in place of Nd, and only the DFT relaxation tells the two apart. There Nd is trivalent, with its 4f electrons held in the core, so their levels are left out of the gap. The blank's layer has as many cations as this one. What HSE06 adds to the blank is taken from a blank with eight. No cell was tested for whether bonds still join the silica to the hafnia.", "check_against_measurements": "At this dose the method failed its check. With La, Al and Y, mean shifts from the blank were 0.165 V off, where predicting no shift gives 0.166, though the three came out in the measured order. From the stack with no layer, which wasn't the check's zero, they were 0.05 V off. The measured values were interpolated or scaled from other doses, and the other elements and quantities are unchecked at this one. No measured shift was compared for Nd. Measured with Sc alone, in other stacks: −0.05 V for a whole film of its oxide, with fixed charge taken out (Adachi et al., ECS Transactions 11(4), 157, 2007).", "limits": "There is no silicon channel, gate metal or fixed charge, and the layer was put at the interface by hand. The potentials have no explicit long-range electrostatics. PET-MAD's energies favour large dipoles more than r²SCAN's do, so it probably exaggerates differences between layers. The slab's free faces can set its gap. The melt's height is fixed by an assumed volume for each oxide, which the added thickness mostly repeats.", "note": "This is one small glass. Its step scatters from glass to glass by 0.6 to 1.2 V, depending on the layer, so only the mean of many is a prediction. A state's shares are as our DFT code divides it among the atoms, and another division would give other shares.", "caution": "Some of these results are doubtful; see the notes after them.", "zero_of_the_shifts": "The blank only adds HfO₂ to HfO₂, which should shift nothing, yet its vacuum step lies 0.21 ± 0.05 V from that of the stack with no layer, for an unknown cause. So the zero of these shifts is unsure by about that much, and those from the blank were mostly more negative than the measured ones.", "threshold_shift_of_all_cells_V": {"mean": -0.239, "standard_error": 0.07, "cells": 127, "mean_from_the_stack_with_no_layer": -0.028}, "r2SCAN": {"vacuum_step_hafnia_less_silica_eV": -1.042, "slab_gap_eV": 4.453, "highest_filled_state_shares": {"O": 0.95, "Si": 0.01, "Hf": 0.03, "Sc": 0.0, "Nd": 0.01}, "lowest_empty_state_shares": {"O": 0.39, "Si": 0.0, "Hf": 0.6, "Sc": 0.0, "Nd": 0.0}, "threshold_shift_V": -0.386, "largest_force_left_eV_per_angstrom": 0.073, "dopants": {"Nd": {"effective_coordination_number": 5.27, "oxygen_bond_angstrom": 2.351, "share_of_its_oxygens_on_Si": 0.17, "share_of_its_oxygens_on_Hf": 0.92}, "Sc": {"effective_coordination_number": 4.32, "oxygen_bond_angstrom": 2.042, "share_of_its_oxygens_on_Si": 0.75, "share_of_its_oxygens_on_Hf": 0.38}}, "Si_O_Si_bridges": 43, "oxygens_on_one_Si": 10, "O_O_bonds": 0}, "structure_from_the_learned_potentials": {"cell_angstrom": [10.5, 10.5, 28.0], "elements": "O O O O O Si Si O O O O O O O Si O O Si O O O Si Si Si Si O O Si O O O Si O Si O O O O O O O Si O O O Si O Si O O Si Si O O Si O Si O O Si Si O O O Si O Si O O Si O Si O O O O Hf Hf O Hf Hf O O O O O O O O Hf O O Hf Hf O Hf O Hf Hf O O O Hf O Hf Hf O Hf O Hf O O O O Hf O Hf Hf O Hf O Hf O Hf O O O O O O O O O O O O O O O Hf Hf Hf O O Sc O O O O O Nd Nd O Sc", "tags": "0001000011000001111000010111010011111001001001101011111011010011100111102112122122111112222121222111112112221121221212221112111222121122212121121111111111", "positions_angstrom": [[8.595, 2.858, 5.304], [7.49, 2.323, 7.614], [4.572, 2.184, 7.898], [7.162, 5.62, 15.239], [8.938, 7.068, 8.555], [7.246, 3.088, 6.205], [4.482, 1.883, 6.309], [7.182, 4.684, 6.487], [7.435, 3.339, 11.849], [4.185, 0.064, 9.848], [0.291, 10.341, 7.968], [3.583, 8.041, 5.852], [9.866, 8.601, 6.262], [5.073, 6.066, 6.416], [10.054, 2.414, 5.906], [9.907, 4.4, 11.78], [1.38, 6.203, 12.25], [4.494, 1.582, 9.41], [3.244, 2.393, 10.047], [5.875, 2.416, 5.625], [7.478, 7.368, 6.454], [3.532, 6.531, 6.456], [8.811, 2.454, 8.536], [8.036, 6.919, 14.735], [6.568, 6.095, 6.991], [8.786, 3.694, 9.526], [1.824, 9.061, 10.409], [3.388, 3.639, 11.032], [2.935, 6.519, 7.977], [3.474, 5.02, 10.098], [10.207, 0.818, 5.568], [3.209, 9.513, 6.44], [1.97, 3.77, 11.8], [7.108, 0.436, 13.711], [4.09, 7.962, 10.36], [1.002, 10.298, 12.577], [8.959, 1.142, 9.426], [2.65, 5.409, 5.642], [6.499, 6.269, 8.612], [5.886, 2.011, 10.142], [4.184, 0.282, 6.064], [2.167, 3.931, 6.183], [0.997, 5.401, 9.818], [8.343, 9.506, 8.081], [10.048, 2.59, 7.516], [7.703, 6.814, 9.636], [6.082, 1.252, 12.695], [9.527, 10.202, 8.978], [7.873, 5.675, 10.749], [0.786, 3.398, 5.48], [0.883, 4.931, 11.405], [0.552, 9.269, 11.416], [9.875, 9.614, 10.391], [2.528, 8.288, 13.099], [2.095, 9.75, 13.694], [2.064, 4.099, 7.818], [3.324, 9.183, 9.664], [7.353, 8.01, 15.756], [1.741, 9.798, 5.844], [8.489, 4.228, 11.005], [8.673, 8.107, 7.286], [3.147, 9.31, 8.042], [3.295, 0.281, 13.787], [4.943, 8.127, 16.861], [8.309, 8.373, 12.165], [3.262, 2.797, 5.779], [2.335, 5.307, 8.888], [7.664, 8.105, 10.666], [8.067, 1.484, 14.452], [6.05, 2.494, 11.685], [7.876, 9.815, 12.776], [0.245, 10.005, 6.378], [3.948, 2.753, 22.629], [4.606, 5.057, 16.654], [1.849, 5.836, 15.266], [1.506, 2.752, 22.69], [9.256, 1.014, 18.518], [2.655, 4.501, 22.264], [9.156, 8.001, 20.676], [6.347, 9.6, 16.838], [0.067, 6.251, 21.166], [9.196, 9.756, 22.626], [0.042, 0.78, 17.007], [10.028, 6.264, 18.911], [2.732, 2.946, 15.018], [4.83, 6.289, 18.954], [10.299, 8.107, 17.014], [9.196, 2.756, 22.628], [6.754, 2.754, 22.683], [2.654, 1.001, 22.263], [6.435, 1.004, 20.865], [2.077, 5.053, 18.008], [7.901, 4.503, 22.257], [3.895, 4.381, 18.551], [1.506, 9.75, 22.689], [0.069, 2.753, 21.16], [9.158, 1.01, 20.672], [3.957, 1.025, 18.478], [3.763, 4.66, 14.851], [7.215, 7.603, 18.276], [8.162, 2.504, 17.8], [6.064, 10.341, 14.845], [2.655, 8.0, 22.266], [7.724, 7.256, 13.174], [4.166, 1.355, 15.179], [5.317, 6.254, 21.156], [6.431, 4.504, 20.866], [7.902, 8.002, 22.258], [10.384, 9.728, 19.066], [1.288, 9.644, 17.156], [3.908, 1.004, 20.678], [2.224, 7.728, 17.502], [6.755, 6.254, 22.681], [3.948, 9.756, 22.635], [9.052, 8.168, 18.562], [3.906, 8.007, 20.679], [3.846, 8.17, 18.576], [7.904, 1.004, 22.255], [1.183, 1.002, 20.874], [0.07, 9.751, 21.159], [7.259, 4.915, 17.847], [9.004, 4.329, 18.544], [10.356, 2.764, 19.062], [5.317, 2.753, 21.157], [4.709, 3.421, 11.948], [5.217, 9.744, 18.938], [10.034, 4.567, 16.847], [1.181, 4.504, 20.878], [1.508, 6.251, 22.696], [3.951, 6.254, 22.632], [2.766, 2.643, 18.343], [6.756, 9.754, 22.684], [10.026, 8.189, 12.261], [5.316, 0.944, 16.92], [9.152, 4.509, 20.673], [3.904, 4.507, 20.676], [9.196, 6.253, 22.637], [5.218, 3.094, 14.85], [1.183, 7.998, 20.877], [6.247, 6.41, 17.018], [5.317, 9.754, 21.16], [0.829, 6.238, 17.045], [8.015, 10.028, 17.889], [6.433, 8.004, 20.867], [0.883, 7.148, 14.012], [9.641, 6.7, 14.839], [5.12, 2.778, 19.07], [1.337, 9.227, 15.049], [4.129, 5.768, 13.291], [2.787, 0.684, 16.558], [1.18, 2.792, 16.749], [7.344, 3.226, 15.728], [2.649, 9.896, 18.703], [3.385, 6.926, 11.92]]}, "structure_after_r2SCAN": {"cell_angstrom": [10.5, 10.5, 28.0], "elements": "O O O O O Si Si O O O O O O O Si O O Si O O O Si Si Si Si O O Si O O O Si O Si O O O O O O O Si O O O Si O Si O O Si Si O O Si O Si O O Si Si O O O Si O Si O O Si O Si O O O O Hf Hf O Hf Hf O O O O O O O O Hf O O Hf Hf O Hf O Hf Hf O O O Hf O Hf Hf O Hf O Hf O O O O Hf O Hf Hf O Hf O Hf O Hf O O O O O O O O O O O O O O O Hf Hf Hf O O Sc O O O O O Nd Nd O Sc", "tags": "0001000011000001111000010111010011111001001001101011111011010011100111102112122122111112222121222111112112221121221212221112111222121122212121121111111111", "positions_angstrom": [[8.595, 2.858, 5.304], [7.49, 2.323, 7.614], [4.572, 2.184, 7.898], [7.402, 5.669, 15.1], [8.938, 7.068, 8.555], [7.246, 3.088, 6.205], [4.482, 1.883, 6.309], [7.182, 4.684, 6.487], [7.431, 3.416, 11.836], [4.304, 0.041, 9.814], [0.291, 10.341, 7.968], [3.583, 8.041, 5.852], [9.866, 8.601, 6.262], [5.073, 6.066, 6.416], [10.054, 2.414, 5.906], [9.911, 4.505, 11.781], [1.53, 6.209, 12.206], [4.536, 1.576, 9.405], [3.248, 2.326, 10.044], [5.875, 2.416, 5.625], [7.478, 7.368, 6.454], [3.532, 6.531, 6.456], [8.811, 2.454, 8.536], [8.284, 6.968, 14.625], [6.568, 6.095, 6.991], [8.81, 3.696, 9.533], [1.947, 9.008, 10.364], [3.363, 3.585, 11.015], [2.935, 6.519, 7.977], [3.475, 4.971, 10.078], [10.207, 0.818, 5.568], [3.209, 9.513, 6.44], [1.924, 3.733, 11.733], [7.306, 0.512, 13.615], [4.246, 7.938, 10.246], [1.206, 10.364, 12.477], [8.941, 1.135, 9.419], [2.65, 5.409, 5.642], [6.499, 6.269, 8.612], [5.908, 2.071, 10.127], [4.184, 0.282, 6.064], [2.167, 3.931, 6.183], [0.998, 5.443, 9.801], [8.343, 9.506, 8.081], [10.048, 2.59, 7.516], [7.704, 6.844, 9.629], [6.182, 1.279, 12.658], [9.527, 10.202, 8.978], [7.86, 5.709, 10.735], [0.786, 3.398, 5.48], [0.908, 4.973, 11.392], [0.7, 9.311, 11.362], [9.993, 9.665, 10.375], [2.731, 8.348, 12.968], [2.336, 9.821, 13.563], [2.064, 4.099, 7.818], [3.437, 9.167, 9.63], [7.654, 8.056, 15.67], [1.741, 9.798, 5.844], [8.504, 4.279, 10.994], [8.673, 8.107, 7.286], [3.147, 9.31, 8.042], [3.531, 0.357, 13.647], [5.216, 8.218, 16.715], [8.486, 8.464, 12.082], [3.262, 2.797, 5.779], [2.335, 5.307, 8.888], [7.764, 8.164, 10.621], [8.224, 1.6, 14.338], [6.072, 2.538, 11.674], [8.097, 9.93, 12.654], [0.245, 10.005, 6.378], [4.253, 2.87, 22.463], [4.898, 5.154, 16.518], [2.129, 5.965, 15.135], [1.811, 2.87, 22.523], [9.548, 1.124, 18.348], [2.96, 4.619, 22.098], [9.461, 8.119, 20.509], [6.632, 9.684, 16.723], [0.372, 6.368, 20.999], [9.501, 9.874, 22.459], [0.353, 0.909, 16.859], [10.327, 6.362, 18.745], [2.973, 3.053, 14.923], [5.137, 6.392, 18.798], [10.582, 8.202, 16.846], [9.501, 2.873, 22.462], [7.059, 2.871, 22.516], [2.96, 1.119, 22.097], [6.74, 1.121, 20.698], [2.374, 5.098, 17.816], [8.206, 4.62, 22.09], [4.194, 4.472, 18.406], [1.811, 9.867, 22.522], [0.374, 2.871, 20.993], [9.463, 1.127, 20.505], [4.265, 1.129, 18.313], [4.006, 4.753, 14.743], [7.488, 7.733, 18.149], [8.462, 2.605, 17.621], [6.326, 10.323, 14.732], [2.96, 8.118, 22.099], [7.917, 7.348, 13.092], [4.409, 1.453, 15.03], [5.622, 6.371, 20.989], [6.736, 4.621, 20.699], [8.207, 8.12, 22.091], [10.694, 9.834, 18.892], [1.567, 9.749, 17.032], [4.213, 1.121, 20.511], [2.492, 7.815, 17.408], [7.06, 6.372, 22.515], [4.253, 9.873, 22.469], [9.341, 8.281, 18.394], [4.212, 8.125, 20.512], [4.134, 8.271, 18.422], [8.21, 1.121, 22.089], [1.488, 1.12, 20.707], [0.376, 9.868, 20.992], [7.561, 5.011, 17.693], [9.308, 4.425, 18.375], [10.652, 2.87, 18.896], [5.622, 2.871, 20.99], [4.674, 3.377, 11.952], [5.526, 9.858, 18.767], [10.352, 4.63, 16.687], [1.486, 4.622, 20.712], [1.813, 6.368, 22.53], [4.256, 6.371, 22.466], [3.061, 2.732, 18.275], [7.061, 9.872, 22.517], [10.2, 8.239, 12.208], [5.622, 1.07, 16.741], [9.458, 4.627, 20.506], [4.209, 4.625, 20.509], [9.501, 6.37, 22.47], [5.459, 3.194, 14.722], [1.488, 8.115, 20.71], [6.529, 6.508, 16.904], [5.622, 9.872, 20.993], [1.117, 6.325, 16.919], [8.328, 10.126, 17.729], [6.738, 8.122, 20.7], [1.106, 7.246, 13.924], [9.88, 6.731, 14.718], [5.439, 2.891, 18.89], [1.606, 9.319, 14.936], [4.348, 5.809, 13.148], [3.073, 0.805, 16.435], [1.496, 2.897, 16.697], [7.533, 3.331, 15.64], [2.959, 9.997, 18.553], [3.535, 6.925, 11.812]]}, "notes_on_the_results": {"known_limit": "Where our DFT code holds a lanthanide's 4f shell in the core, it uses pslibrary's PAW files with an added f projector. That projector was set by agreement with VASP, so a repeat in VASP isn't wholly independent. "}, "run_times": ["melt and quench of 2 cells with the learned potential PET-MAD, 64 runs (154 atoms): 2,997 to 4,966 s each on 4 vCPUs (AMD EPYC, Intel Xeon).", "r²SCAN relaxation in our DFT code, 128 runs (154 atoms): 98 to 805 s each on 16 vCPUs (AMD EPYC, Intel Xeon).", "HSE06 single point in our DFT code, 4 runs (154 atoms): 372 to 585 s each on 16 vCPUs (AMD EPYC)."]}